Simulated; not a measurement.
{"formula": "Mg4Pd4Pt5", "space_group": "I4/m", "property": "orbital make-up of the electronic states", "method": {"name": "r²SCAN, with Löwdin's projections of the states", "program": "our DFT code", "known_error": "In our tests on 61 crystals, our DFT code and VASP agreed within 0.05 eV on a centre and 1 point on a share nine times in ten, but another choice of orbitals often changes a share by 10 to 60% of itself, and typically moves a centre by 0.1 eV, or by 0.3 for an early metal's d and 0.7 for a metal's p."}, "notes": ["Our DFT code projects the states on free atoms' orbitals, made orthogonal by Löwdin's method, and our own script averages over energy, so counts and shares are approximate.", "A shell's centre is the mean energy of the middle 80% of its filled states, over all its element's atoms, and its marks are the means around their 10% and 90% points. Its count includes its share of the bonds, so a formally empty shell has one too.", "Energies are from the Fermi level, and states are counted down to −12 eV. A shell may have gaps between its marks, so its centre is a mean and needn't be a level. Weight in a distant band can pull a mark far out, and the centre too.", "Densities of states are of both spins, and are converged to about 5%, except beside narrow peaks and in dips. Those at the Fermi level are averaged over about 0.1 eV, so beside a steep edge they take in its tail.", "The rest of the states lies in shells that aren't named, such as most elements' outer s, or in no orbital, as between the atoms. Most metals' empty p shells aren't projected on, so their neighbours' counts and shares take in part of that weight.", "These states are calculated without spin–orbit coupling, which would split Pt 5d."], "values": {"filled_shells": {"Pd 4d": {"electrons_per_atom": 9.5, "centre_eV": -2.7, "lower_mark_eV": -4.6, "upper_mark_eV": -0.9}, "Pt 5d": {"electrons_per_atom": 9.2, "centre_eV": -3.0, "lower_mark_eV": -5.1, "upper_mark_eV": -0.9}}, "states_at_the_fermi_level_per_eV_per_atom": 0.49, "mean_states_per_eV_per_atom_in_ranges_from_the_fermi_level": {"−1.5 to 0 eV": 1.02, "−0.3 to 0 eV": 0.53, "0 to 0.3 eV": 0.39, "0 to 1.5 eV": 0.32}, "shares_at_the_fermi_level_percent": {"Pt 5d": 46, "Pd 4d": 27, "the rest": 27}, "states_at_the_fermi_level_per_eV_per_atom_of_its_element": {"Pd 4d": 0.44, "Pt 5d": 0.59}}, "structure": {"cell": {"a": 10.055, "c": 3.941}, "sites": [["Mg", "8h", 0.1407, 0.2284, 0], ["Pd", "8h", 0.0836, 0.6127, 0], ["Pt", "2a", 0, 0, 0], ["Pt", "8h", 0.3058, 0.452, 0]], "relaxed_in": "r²SCAN", "starting_structure": "a calculated one from the Alexandria database"}, "ground_state": {"method": "r²SCAN", "program": "our DFT code", "energy_above_hull_meV_per_atom": 25, "magnetic_order": "none"}, "notes_on_the_results": {"notes": ["Within 1.5 eV of the Fermi level the density of states, per eV and atom and averaged over about 0.1 eV, is highest (1.57) at the lower end of that range. Within 1.5 eV of the Fermi level it is lowest (0.27) at +1.45 eV."]}, "run_times": {"this_property": ["Our DFT code, r²SCAN single point with density of states (13 atoms, 10×10×10 k-mesh, 18×18×18 k-mesh for the density of states): 1.8 min on 16 vCPUs (AMD EPYC)."]}}